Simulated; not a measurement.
{"formula": "RbLiMn2Br6", "space_group": "C2/c", "property": "electric field gradients and quadrupole couplings", "method": {"name": "r²SCAN+U+rVV10 (U = 1.7 eV on Mn)", "program": "dft", "known_error": "In our tests on 74 crystals, none a known magnet or with a U, 83 quadrupole couplings lay typically 10% from the measured ones, but small ones can be far off, and in four salts with nearly degenerate d orbitals Fe's Mössbauer splittings were mostly 1.6 to 3 times too large."}, "notes": ["The gradients are for atoms at rest. Vzz is the tensor's principal value of largest size. A coupling is the size of eQVzz/h, for the isotope's tabulated quadrupole moment Q (Stone, IAEA, INDC(NDS)-0833, 2021). A site's number counts its element's sites in the structure's order.", "The gradients are those of the magnetic state, whose order, uneven filling of the orbitals or slight distortion can give a site a gradient or an asymmetry that the structure's symmetry forbids. Where it makes a site's atoms differ, the largest is given. An NQR line leaves out the hyperfine field of that order, which would split it.", "The remaining notes are on the crystal's structure and ground state.", "In our tests on five chlorides and bromides, the gap in r²SCAN with a U was up to 1.5 eV too narrow.", "r²SCAN+U+rVV10 can choose the wrong magnetic order, or give one to a crystal that really has none."], "caution": "Some of these results are doubtful; see the notes after them.", "values": {"sites": {"Rb": {"Vzz_1e21_V_per_m2": -2.85, "asymmetry": 0.69, "isotope": "87Rb", "quadrupole_coupling_size_MHz": 9.19, "highest_NQR_line_MHz": 4.94}, "Li": {"Vzz_1e21_V_per_m2": -0.043, "asymmetry": 0.8, "isotope": "7Li", "quadrupole_coupling_size_MHz": 0.042, "highest_NQR_line_MHz": 0.023}, "Mn": {"Vzz_1e21_V_per_m2": 2.22, "asymmetry": 0.79, "isotope": "55Mn", "quadrupole_coupling_size_MHz": 17.7, "highest_NQR_line_MHz": 4.84}, "Br1": {"Vzz_1e21_V_per_m2": 19.1, "asymmetry": 0.2, "Vzz_axis": "towards a neighbouring Mn", "isotope": "79Br", "quadrupole_coupling_size_MHz": 142, "highest_NQR_line_MHz": 71.6}, "Br2": {"Vzz_1e21_V_per_m2": 16.5, "asymmetry": 0.14, "Vzz_axis": "towards a neighbouring Mn", "isotope": "79Br", "quadrupole_coupling_size_MHz": 123, "highest_NQR_line_MHz": 61.9}, "Br3": {"Vzz_1e21_V_per_m2": -17.0, "asymmetry": 0.95, "Vzz_axis": "at 89° to its shortest bond (to Mn)", "isotope": "79Br", "quadrupole_coupling_size_MHz": 127, "highest_NQR_line_MHz": 72.5}}}, "structure": {"cell": {"a": 14.198, "b": 12.546, "c": 7.924, "beta": 112.14}, "sites": [["Rb", "4e", 0, 0.1657, 0.25], ["Li", "4e", 0, 0.8219, 0.25], ["Mn", "8f", 0.1886, 0.4362, 0.1972], ["Br", "8f", 0.1253, 0.2723, 0.0144], ["Br", "8f", 0.1212, 0.0557, 0.6665], ["Br", "8f", 0.1315, 0.41, 0.4683]], "relaxed_in": "r²SCAN+U+rVV10 (U = 1.7 eV on Mn)", "starting_structure": "a calculated one from the Alexandria database"}, "ground_state": {"method": "r²SCAN+U+rVV10", "program": "dft", "energy_above_hull_meV_per_atom": 97, "magnetic_order": "antiferromagnetic"}, "notes_on_the_results": {"notes": ["By Löwdin's projections, Br1's p orbital along the axis of Vzz holds 1.81 electrons, and the two across it 1.95 each on average; Br2's p orbital along the axis of Vzz holds 1.82 electrons, and the two across it 1.94 each on average; Br3's p orbital along the axis of Vzz holds 1.96 electrons, and the two across it 1.83 each on average. These counts move charge from anions to cations, so they compare only between sites with like neighbours, and to about 0.03 electron. In our tests an imbalance of under 0.2 electron followed the gradient poorly.", "Where the asymmetry is near 1, Vzz's sign and axis say little.", "The remaining notes are on the crystal's structure and ground state.", "The crystal's relaxation moved far from the starting structure."]}, "run_times": {"this_property": ["r²SCAN+U+rVV10 single point with electric field gradients (20 atoms, 60 k-points, spin-polarised): 81 s on 16 vCPUs (Intel Xeon).", "r²SCAN+U+rVV10 single point (20 atoms, 60 k-points, spin-polarised): 82 s on 16 vCPUs (Intel Xeon).", "Together these used 43 vCPU-minutes."]}}